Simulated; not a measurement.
{"material": "amorphous SiO₂/largely crystalline HfO₂ with an oxide layer of 50% Ce and 50% Ti", "family": "dipole layers between amorphous silica and largely crystalline hafnia", "design": {"dopant": "Ti", "codopant": "Ce", "share": 50}, "added_cations_1e14_per_cm2": {"Ce": 3.63, "Ti": 3.63}, "method": "Learned potentials made this structure. NEP89 quenched the two films, and PET-MAD relaxed them, and then, with every mass set to 25 u, melted the middle of the stack at 5000 K, held it at 3200 K for 4.5 ps, cooled it to 1400 K in 9 ps and then to 100 K, and relaxed it. r²SCAN at 500 eV (PAW, Γ point, dipole correction) then relaxed it for up to 12 steps, towards 0.12 eV/Å. Atoms tagged 0 stayed where the potentials put them, and those tagged 2 moved as one body. The undoped stacks' and crystalline oxides' values were calculated beforehand in the DFT code, with the same PAW files. A threshold shift is the vacuum step of a blank, which is the same stack with a layer of HfO₂, less this stack's.", "check_against_measurements": "This method missed its check: for six elements, differences between mean shifts were 0.32 V off, where 0.25 was allowed and predicting no change gives 0.44. That supports a large change's direction, and not its size. The other quantities are unchecked. No measured shift was compared for Ce. Measured with Ti alone, in other stacks: about +0.25 V for 1 nm of its oxide (Maeng et al., Applied Physics Letters 96, 082905, 2010).", "limits": "There is no silicon channel, gate metal or fixed charge, and the layer was put at the interface by hand. The potentials have no explicit long-range electrostatics. PET-MAD's energies favour large dipoles more than r²SCAN's do, so it probably exaggerates differences between layers. The slab's free faces can set its gap. The melt's height is fixed by an assumed volume for each oxide, which the added thickness mostly repeats.", "note": "This is one small glass. Its step scatters from glass to glass by 0.6 to 1.2 V, depending on the layer, so only the mean of many is a prediction. A state's shares are as the DFT code divides it among the atoms, and another division would give other shares.", "zero_of_the_shifts": "The blank only adds HfO₂ to HfO₂, which should shift nothing, yet its vacuum step lies 0.26 ± 0.05 V from that of the stack with no layer, for an unknown cause. So the zero of these shifts is unsure by about that much, and those from the blank were mostly more negative than the measured ones.", "threshold_shift_of_all_cells_V": {"mean": -0.348, "standard_error": 0.055, "cells": 124, "mean_from_the_stack_with_no_layer": -0.085}, "r2SCAN": {"vacuum_step_hafnia_less_silica_eV": -0.245, "slab_gap_eV": 0.839, "highest_filled_state_shares": {"Si": 0.0, "O": 0.95, "Hf": 0.05, "Ti": 0.0, "Ce": 0.0}, "lowest_empty_state_shares": {"Si": 0.0, "O": 0.04, "Hf": 0.0, "Ti": 0.0, "Ce": 0.96}, "threshold_shift_V": -1.356, "largest_force_left_eV_per_angstrom": 0.451, "dopants": {"Ce": {"effective_coordination_number": 5.59, "oxygen_bond_angstrom": 2.266, "share_of_its_oxygens_on_Si": 0.25, "share_of_its_oxygens_on_Hf": 0.65}, "Ti": {"effective_coordination_number": 4.51, "oxygen_bond_angstrom": 1.877, "share_of_its_oxygens_on_Si": 0.33, "share_of_its_oxygens_on_Hf": 0.5}}, "Si_O_Si_bridges": 41, "oxygens_on_one_Si": 14, "O_O_bonds": 0}, "structure_from_the_learned_potentials": {"cell_angstrom": [10.5, 10.5, 29.0], "elements": "Si Si Si Si O Si O O O O O O O O Si O Si O O O O Si Si O Si O Si Si O Si O Si O O Si O O Si Si O Si O O O Si O Si O O O O O O O O Si O O O Si O O O O O O Si O O O Si O O O O Hf Hf Hf O O Hf O Hf O Hf O O Hf O O Hf Hf O O Hf Hf O O Hf Hf O O O O Hf O O Hf O Hf O O Hf O O O O O O O Hf O O O O Hf Hf O O O O O Hf Hf O O O O O O O O Hf Hf Ti Ti O O Ce Ce Ti O O O O O O O O O O Ce O O Ce O O Ti", "tags": "101101010100101010011001100100000010100100011100110111110010110101011110122222222111122111122121111111221112212121212212111211212211122212122222111111111111111111111111", "positions_angstrom": [[6.634, 1.055, 12.922], [0.029, 0.477, 6.166], [2.825, 8.177, 11.805], [1.354, 1.194, 9.816], [0.359, 4.674, 5.526], [8.596, 2.711, 11.418], [9.82, 3.483, 7.548], [3.934, 7.102, 12.266], [0.684, 6.24, 7.736], [9.332, 1.228, 11.396], [0.181, 1.954, 5.514], [3.672, 9.9, 7.818], [10.028, 7.528, 10.033], [10.15, 7.222, 5.537], [4.272, 4.011, 9.395], [7.643, 7.976, 5.615], [10.269, 6.204, 9.094], [6.54, 6.491, 7.413], [8.519, 3.264, 5.246], [4.896, 10.468, 10.04], [1.3, 7.594, 11.928], [5.299, 6.483, 8.425], [2.772, 0.63, 7.216], [10.155, 1.304, 14.808], [8.683, 10.256, 11.321], [7.267, 3.893, 7.468], [9.726, 9.904, 8.686], [1.474, 4.044, 10.386], [4.418, 3.445, 7.917], [9.18, 8.419, 6.042], [9.658, 9.838, 5.366], [4.358, 3.107, 6.346], [4.987, 6.878, 5.334], [2.139, 1.494, 8.444], [8.401, 6.532, 14.014], [1.559, 10.446, 6.374], [7.321, 10.242, 12.194], [0.732, 6.16, 6.106], [6.57, 6.749, 5.825], [5.222, 8.004, 9.009], [3.713, 6.039, 5.997], [9.44, 8.628, 7.661], [3.912, 6.239, 7.601], [10.408, 9.683, 16.358], [4.186, 9.224, 9.24], [0.945, 7.931, 14.665], [8.556, 4.02, 8.423], [9.779, 0.637, 7.61], [7.094, 2.334, 12.018], [9.268, 6.743, 12.602], [2.232, 6.563, 5.604], [0.689, 2.64, 10.104], [5.273, 5.306, 9.553], [2.133, 4.014, 11.814], [8.392, 3.266, 9.874], [10.212, 7.662, 11.659], [7.074, 5.351, 5.175], [8.817, 5.601, 8.746], [1.926, 2.828, 14.048], [9.993, 3.36, 5.937], [0.418, 5.22, 10.192], [2.435, 0.984, 11.016], [3.708, 4.437, 5.649], [0.532, 10.29, 9.614], [3.584, 1.677, 6.258], [9.434, 3.57, 12.486], [7.146, 3.866, 5.843], [2.706, 4.386, 9.414], [3.033, 8.647, 10.242], [8.492, 9.884, 9.75], [2.592, 4.126, 13.345], [5.812, 2.971, 5.613], [7.393, 3.135, 19.047], [0.765, 6.796, 23.772], [7.769, 6.796, 23.765], [4.268, 0.177, 22.295], [6.017, 2.842, 23.395], [7.768, 0.179, 22.296], [6.018, 4.312, 22.003], [9.52, 6.84, 21.81], [9.517, 2.841, 23.402], [6.949, 1.181, 14.465], [4.834, 6.297, 13.87], [4.093, 5.603, 15.779], [1.13, 4.371, 18.407], [6.019, 6.84, 21.81], [9.518, 4.312, 22.011], [6.147, 6.808, 19.708], [7.825, 10.4, 16.804], [0.667, 8.207, 19.872], [6.375, 1.411, 16.383], [7.768, 5.427, 22.292], [7.764, 3.989, 23.823], [0.796, 5.707, 20.003], [0.768, 5.429, 22.298], [7.737, 4.351, 17.607], [2.701, 8.573, 18.348], [7.834, 5.676, 20.172], [4.363, 4.553, 17.451], [2.388, 7.048, 19.686], [7.972, 0.456, 20.163], [8.301, 2.558, 16.499], [2.514, 1.592, 21.813], [2.517, 9.565, 22.011], [2.462, 1.669, 19.694], [2.872, 9.466, 12.826], [9.602, 4.224, 18.338], [0.766, 0.179, 22.298], [6.02, 1.589, 21.812], [4.197, 10.056, 18.152], [2.514, 6.843, 21.814], [2.394, 0.569, 17.989], [4.268, 5.428, 22.294], [4.16, 4.466, 13.402], [4.269, 6.794, 23.768], [9.268, 8.9, 18.392], [9.517, 9.564, 22.006], [4.268, 3.987, 23.821], [2.642, 5.809, 18.046], [6.018, 9.561, 22.006], [7.349, 9.754, 18.787], [5.735, 3.306, 16.69], [0.867, 2.962, 19.826], [0.767, 1.546, 23.773], [10.142, 1.107, 18.037], [9.357, 7.117, 19.639], [2.518, 2.841, 23.398], [3.071, 3.289, 18.472], [7.766, 9.238, 23.823], [0.764, 9.239, 23.824], [0.906, 0.338, 20.152], [8.632, 7.835, 14.985], [0.806, 9.72, 18.455], [2.516, 8.091, 23.399], [4.268, 9.236, 23.822], [0.768, 3.989, 23.825], [2.454, 10.311, 15.22], [7.768, 1.546, 23.772], [5.907, 0.675, 18.248], [4.267, 1.545, 23.767], [2.518, 4.314, 22.009], [9.517, 1.592, 21.816], [6.018, 8.09, 23.395], [9.517, 8.09, 23.396], [9.373, 7.889, 16.685], [3.958, 9.82, 14.472], [1.665, 5.334, 13.98], [3.986, 0.307, 20.052], [10.416, 3.629, 14.493], [0.715, 9.881, 14.172], [4.212, 1.206, 11.147], [8.949, 5.25, 14.867], [4.186, 8.069, 14.803], [4.596, 2.84, 10.48], [9.757, 9.223, 12.031], [5.584, 8.554, 18.669], [1.004, 4.419, 16.384], [8.363, 6.631, 17.718], [6.797, 6.376, 13.73], [5.969, 5.462, 18.152], [4.83, 0.073, 16.032], [9.2, 2.352, 19.731], [4.985, 0.808, 12.842], [0.37, 7.105, 17.29], [1.962, 6.501, 15.835], [7.674, 8.178, 20.101], [4.241, 6.155, 20.162], [9.354, 0.908, 16.44]]}, "structure_after_r2SCAN": {"cell_angstrom": [10.5, 10.5, 29.0], "elements": "Si Si Si Si O Si O O O O O O O O Si O Si O O O O Si Si O Si O Si Si O Si O Si O O Si O O Si Si O Si O O O Si O Si O O O O O O O O Si O O O Si O O O O O O Si O O O Si O O O O Hf Hf Hf O O Hf O Hf O Hf O O Hf O O Hf Hf O O Hf Hf O O Hf Hf O O O O Hf O O Hf O Hf O O Hf O O O O O O O Hf O O O O Hf Hf O O O O O Hf Hf O O O O O O O O Hf Hf Ti Ti O O Ce Ce Ti O O O O O O O O O O Ce O O Ce O O Ti", "tags": "101101010100101010011001100100000010100100011100110111110010110101011110122222222111122111122121111111221112212121212212111211212211122212122222111111111111111111111111", "positions_angstrom": [[6.691, 1.17, 12.836], [0.029, 0.477, 6.166], [2.906, 8.306, 11.689], [1.331, 1.216, 9.802], [0.359, 4.674, 5.526], [8.599, 2.764, 11.374], [9.82, 3.483, 7.548], [3.99, 7.192, 12.033], [0.684, 6.24, 7.736], [9.331, 1.277, 11.388], [0.181, 1.954, 5.514], [3.672, 9.9, 7.818], [10.096, 7.556, 10.025], [10.15, 7.222, 5.537], [4.312, 3.982, 9.415], [7.643, 7.976, 5.615], [10.275, 6.207, 9.098], [6.54, 6.491, 7.413], [8.519, 3.264, 5.246], [4.886, 10.45, 10.06], [1.355, 7.867, 11.984], [5.299, 6.483, 8.425], [2.772, 0.63, 7.216], [10.543, 1.481, 14.376], [8.669, 10.31, 11.293], [7.267, 3.893, 7.468], [9.726, 9.904, 8.686], [1.448, 4.03, 10.44], [4.418, 3.445, 7.917], [9.18, 8.419, 6.042], [9.658, 9.838, 5.366], [4.358, 3.107, 6.346], [4.987, 6.878, 5.334], [2.139, 1.494, 8.444], [8.452, 6.694, 13.921], [1.559, 10.446, 6.374], [7.283, 10.314, 12.108], [0.732, 6.16, 6.106], [6.57, 6.749, 5.825], [5.231, 8.004, 9.014], [3.713, 6.039, 5.997], [9.44, 8.628, 7.661], [3.912, 6.239, 7.601], [10.668, 10.023, 16.008], [4.2, 9.232, 9.208], [0.565, 8.009, 14.66], [8.556, 4.02, 8.423], [9.779, 0.637, 7.61], [7.077, 2.424, 11.888], [9.464, 6.746, 12.599], [2.232, 6.563, 5.604], [0.651, 2.664, 10.038], [5.303, 5.29, 9.539], [1.871, 3.886, 11.967], [8.395, 3.256, 9.83], [10.279, 7.754, 11.644], [7.074, 5.351, 5.175], [8.817, 5.601, 8.746], [2.269, 3.126, 14.27], [9.993, 3.36, 5.937], [0.448, 5.246, 10.197], [2.378, 1.036, 11.032], [3.708, 4.437, 5.649], [0.524, 10.302, 9.615], [3.584, 1.677, 6.258], [9.416, 3.685, 12.396], [7.146, 3.866, 5.843], [2.765, 4.381, 9.593], [2.959, 8.695, 10.105], [8.482, 9.914, 9.729], [2.808, 4.276, 13.268], [5.812, 2.971, 5.613], [7.699, 3.282, 18.134], [1.075, 7.238, 23.389], [8.079, 7.237, 23.382], [4.578, 0.618, 21.912], [6.327, 3.283, 23.012], [8.078, 0.62, 21.913], [6.328, 4.754, 21.619], [9.83, 7.282, 21.426], [9.827, 3.283, 23.019], [7.2, 1.355, 14.302], [5.028, 6.37, 13.543], [4.299, 5.886, 15.408], [1.392, 4.759, 18.076], [6.329, 7.281, 21.426], [9.828, 4.754, 21.628], [6.476, 7.142, 19.308], [8.139, 10.858, 16.548], [0.96, 8.581, 19.543], [6.651, 1.829, 16.187], [8.078, 5.868, 21.909], [8.074, 4.431, 23.439], [1.116, 6.071, 19.665], [1.078, 5.87, 21.915], [8.175, 4.927, 16.958], [2.984, 8.934, 18.043], [8.147, 5.989, 19.789], [4.689, 4.886, 17.104], [2.69, 7.414, 19.332], [8.286, 0.851, 19.768], [8.846, 2.985, 15.831], [2.824, 2.034, 21.43], [2.827, 10.006, 21.628], [2.74, 2.064, 19.32], [3.111, 9.625, 12.653], [9.852, 4.714, 18.007], [1.076, 0.621, 21.915], [6.33, 2.031, 21.429], [4.465, 10.399, 17.836], [2.824, 7.285, 21.431], [2.67, 0.938, 17.629], [4.578, 5.869, 21.91], [4.361, 4.531, 12.982], [4.579, 7.235, 23.385], [9.584, 9.23, 17.982], [9.827, 10.005, 21.623], [4.578, 4.428, 23.438], [2.942, 6.158, 17.668], [6.328, 10.003, 21.622], [7.659, 10.082, 18.455], [5.934, 3.683, 16.132], [1.096, 3.31, 19.396], [1.077, 1.988, 23.39], [10.414, 1.503, 17.669], [9.703, 7.44, 19.221], [2.828, 3.282, 23.015], [3.379, 3.671, 18.131], [8.076, 9.679, 23.44], [1.074, 9.68, 23.44], [1.218, 0.722, 19.792], [8.524, 8.058, 14.803], [1.095, 10.097, 18.161], [2.826, 8.533, 23.016], [4.578, 9.678, 23.439], [1.078, 4.431, 23.442], [2.704, 9.775, 15.195], [8.078, 1.988, 23.389], [6.173, 0.997, 17.95], [4.577, 1.986, 23.384], [2.828, 4.755, 21.626], [9.827, 2.034, 21.432], [6.328, 8.531, 23.012], [9.827, 8.532, 23.012], [9.733, 8.201, 16.25], [4.304, 9.943, 14.325], [2.075, 5.671, 13.753], [4.266, 0.709, 19.692], [10.596, 3.799, 14.276], [0.988, 10.043, 13.964], [4.18, 1.171, 11.168], [8.901, 5.476, 14.938], [4.876, 8.3, 14.399], [4.622, 2.763, 10.45], [9.725, 9.275, 12.006], [5.879, 8.89, 18.309], [1.145, 4.832, 16.051], [8.633, 6.999, 17.338], [6.961, 6.398, 13.372], [6.337, 5.788, 17.715], [5.046, 0.453, 15.759], [9.341, 2.821, 19.337], [5.05, 0.91, 12.847], [0.631, 7.338, 17.165], [2.155, 6.846, 15.592], [8.007, 8.503, 19.704], [4.557, 6.495, 19.746], [9.649, 1.273, 16.086]]}, "run_times": ["melt and quench of 2 cells with the learned potential PET-MAD, 64 runs (168 atoms): 2,435 to 5,540 s each on 4 vCPUs (AMD EPYC, Intel Xeon).", "r²SCAN relaxation, 128 runs (168 atoms): 388 to 6,854 s each on 16 vCPUs (AMD EPYC, Intel Xeon).", "HSE06 single point, 3 runs (168 atoms): 588 to 840 s each on 16 vCPUs (AMD EPYC)."]}